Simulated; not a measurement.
{"formula": "BaIn2O4", "space_group": "P2_1/m", "property": "point defect", "of": {"defect": "O vacancy", "site": ["O", "2e", 0.6376, 0.25, 0.0693]}, "method": {"name": "r²SCAN supercell at one k-point, searched from several starting structures in PBEsol, corrected for its size, and set against HSE06's band edges", "program": "VASP 6.6.1, with our DFT code for the band edges and the permittivity, and pydefect 0.10.1 for the correction", "known_error": "Seven anion vacancies' levels were 0.6 eV from measured ones on average; formation energies were 0.5 eV off for Schottky and Frenkel pairs, nearly all in halides, and a like calculation of neutral oxygen vacancies was 0.8 eV off."}, "notes": ["The remaining notes are on the crystal's structure and ground state.", "The gap in r²SCAN is typically 20 to 30% too narrow, by our tests."], "caution": "Some of these results are doubtful; see the notes after them.", "structure": {"cell": {"a": 6.379, "b": 4.352, "c": 8.09, "beta": 101.19}, "sites": [["Ba", "2e", 0.2315, 0.25, 0.4267], ["In", "2e", 0.3457, 0.25, 0.8684], ["In", "2e", 0.8442, 0.25, 0.8883], ["O", "2e", 0.0396, 0.25, 0.6946], ["O", "2e", 0.1454, 0.25, 0.0702], ["O", "2e", 0.5593, 0.25, 0.6895], ["O", "2e", 0.6376, 0.25, 0.0693]], "relaxed_in": "r²SCAN", "starting_structure": "a calculated one from the Open Quantum Materials Database"}, "values": {"host_band_gap_eV": 3.7, "stable_charges": [2, 1, 0], "further_charges_may_be_stable": true, "transition_levels": [{"charges": "+2/+1", "above_valence_band_eV": 2.62, "below_conduction_band_eV": 1.08}, {"charges": "+1/0", "above_valence_band_eV": 2.81, "below_conduction_band_eV": 0.9}], "formation_energy_with_fermi_level_at_valence_band_top_eV": {"+2": -4.12, "+1": -1.49, "0": 1.32}, "formation_energy_with_fermi_level_in_mid_gap_eV": -0.41, "growth_for_these_energies": {"favours_the_defect": "most", "chemical_potentials_from_elements_at_0_K_eV": {"O": -3.18}, "in_equilibrium_with": ["elemental In", "solid Ba₂In₂O₅ from the Materials Project"]}, "opposite_growth": {"chemical_potentials_from_elements_at_0_K_eV": {"O": -1.1}, "in_equilibrium_with": ["O₂ gas at 1000 K and 1 bar"], "adds_to_formation_energy_eV": 2.08}, "unpaired_electrons": {"+2": 0, "+1": 1, "0": 0}, "capture_of_a_carrier": {"charge_before": 1, "captures": "hole", "zero_phonon_line_eV": 2.62, "relaxation_energy_eV": 0.9, "mean_phonon_energy_meV": 45, "huang_rhys_factor": 20.2, "classical_barrier_to_nonradiative_capture_eV": 0.83, "emission_peak_if_radiative_eV": 1.73, "emission_width_at_300_K_eV": 0.56}}, "ground_state": {"method": "r²SCAN", "program": "our DFT code", "energy_above_hull_meV_per_atom": 0, "magnetic_order": "none"}, "notes_on_the_results": {"notes": ["Charges from +2 to 0 were calculated, in a supercell of 70 atoms whose images lie 10.2 Å apart. There, at one mean-value k-point, away from Γ, VASP relaxed eight defect structures with PBEsol, and then, with r²SCAN, the best at each charge that the defect held. A relaxation stops, often at its first step in the second functional, once it is predicted to gain under 4 meV more in the first or 8 meV in the second, and that gain is counted. One that runs out of steps may have up to 50 meV left. The size correction (after Kumagai and Oba) uses a static permittivity of 10.5 to 13.6 by axis. Of three sites it is on the one that is lowest at a charge of +2, by 0.60 and 0.66 eV in PBEsol. Its other charges were started only there, and on another site its levels may differ. Of the four sites that O has, only three were calculated.", "Aligned by the mean electrostatic potential, HSE06's valence-band top lies 0.72 eV below r²SCAN's, and its conduction-band bottom 0.21 eV above r²SCAN's, whose gap is 2.78 eV with the supercell's settings. Unless it is said below, a deep level stays put while those edges move, so its depth changes by that edge's shift.", "At a charge of +2, its 4 nearest In (at first 2.15 to 2.23 Å away) move about 0.2 Å outwards. At a charge of +1, with one unpaired electron and 59% of the atoms' spin on two In and five O, its 4 nearest In (at first 2.15 to 2.23 Å away) move about 0.1 Å outwards. At a charge of 0, its 4 nearest In (at first 2.15 to 2.23 Å away) move by up to 0.2 Å inwards.", "At a charge of +1 the defect can capture a hole from the valence-band top, which frees 2.62 eV. The atoms then move, by 2.9 amu^½ Å in mass-weighted distance, and give 0.90 eV to phonons, so the emission peaks at 1.73 eV. Of that relaxation, 0.31 eV is the correction for the cell's size, mostly for the ions' polarisation beyond it. The motion and its forces are only those within the cell. By the forces that set off that motion, the phonons' mean energy is 45 meV, and so the Huang–Rhys factor is 20. That makes the band 0.47 eV wide at half its height in the cold, and 0.56 eV at 300 K. The two states' parabolas cross 0.83 eV up, which is the classical barrier to capture without light. Any error in HSE06's gap passes into these energies. Stiff modes rule the phonons' mean energy, so the Huang–Rhys factor is a lower bound. The hole is taken from its band's edge, though by this method it first traps itself in this crystal, by 0.34 eV, which would lower the zero-phonon line by as much. In our tests in GaN, this method's emission peaks were 0.15 to 0.9 eV too low.", "No run was made at a negative charge, since the search stops where PBEsol shows no level of the defect's own for more electrons, so such a state isn't ruled out.", "O₂ is taken as no richer than at 1000 K and 1 bar, and all else is at 0 K. With the Fermi level less than 2.06 eV above the valence-band top its energy is below zero, so it would form until it had pushed the Fermi level back.", "The charge +1 is stable by only 0.09 eV, which is within this method's error, so it may not be stable at all. HSE06 often makes so wide a gap too narrow, by a few tenths of an eV or, in the widest, by over 2 eV, so levels may lie further from one edge or both than is given, and one just inside the true gap may be missed. The edges' error also passes into the formation energies of charged states, and of those with a shallow or localised carrier."]}, "run_times": {"this_property": ["Our DFT code, r²SCAN single point (14 atoms, 48 k-points): 9 s on 4 vCPUs (AMD EPYC).", "Our DFT code, HSE06 single point with band energies (14 atoms, 50 k-points, bands at 1 k-point): 73 s on 16 vCPUs (AMD EPYC).", "Our DFT code, r²SCAN single point with band energies (14 atoms, 80 k-points, bands at 4 k-points): 11 s on 4 vCPUs (AMD EPYC).", "Our DFT code, r²SCAN DFPT Γ-point phonons, permittivity and Born charges with their ground state (14 atoms, 72 k-points, further k-points of its own for the field's response): 38 s on 16 vCPUs (AMD EPYC).", "pydefect, finite-size charge corrections, 10 runs: 2 to 4 s each on 4 vCPUs, summing to 28 s.", "Its runs, timed or not, include those on the perfect crystal, and any on an element, but not those behind its hull of competing phases."]}}